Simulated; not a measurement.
{"formula": "Cu3Zn(P2O7)2", "space_group": "P2_1/c", "property": "relaxed structure and formation energy", "method": {"name": "r²SCAN", "program": "dft", "known_error": "On oxides and halides in our tests, it missed measured formation enthalpies by 0.07 eV per atom and volumes by 1% on average. Its competing phases and elements may have used any of our builds. Put on one zero, their energies agreed within 0.13 meV per atom in nine of ten, but about one magnetic run in fifty ended in another state."}, "notes": ["A learned potential took the relaxation's first steps, and DFT finished it. No distortion of lower symmetry was looked for, except any that an order of spins or orbitals brings, so the crystal may be unstable against one.", "The hull is built from a list of measured and predicted phases of these elements, in the same method. Most of those were relaxed by a learned potential and then loosely by DFT, which in a few left the potential's cell as it was.", "In our tests the cohesive energies of 22 transition metals missed by 0.4 eV per atom on average, and a compound carries its elements' errors in proportion.", "A label such as Cu1 counts that element's sites, in the structure's order.", "The formation energy is relative to fcc Cu, hcp Zn, black P (measured enthalpies usually start from red P or else from white P, which lies higher) and O₂ molecules.", "Our list of phases has no other structure of this formula, so none was compared.", "The relaxed crystal is itself among the listed phases, one from the Materials Project.", "Its gap is called direct or indirect in the zone of the magnetic cell, which is twice as large as the crystal's primitive cell and folds its bands.", "r²SCAN can choose the wrong magnetic order, or give one to a crystal that really has none."], "caution": "Some of these results are doubtful; see the notes after them.", "values": {"formation_energy_eV_per_atom": -1.854, "energy_above_hull_meV_per_atom": 52, "cohesive_energy_eV_per_atom": 4.88, "band_gap_eV": 1.2, "gap_is_direct": true, "least_direct_gap_eV": 1.2, "density_g_per_cm3": 4.1, "volume_Å3_per_atom": 11.12, "magnetic_order": "antiferromagnetic", "kind_of_order_is_decided_in_this_method": true, "net_moment_μB_per_formula_unit": 0.0, "dimensions_of_bonding": 3, "is_polar": false, "nearest_neighbours_Å": {"P–O": 1.49, "Zn–O": 1.85, "Cu–O": 1.92}, "neighbours": {"Cu1": "6 O (2 at 1.98, 2 at 2.00 and 2 at 2.52 Å) [CuO₆ octahedron, uneven bonds, angles 75 to 105°]", "Cu2": "6 O (4 at 1.92 to 1.98, 1 at 2.26 and 1 at 2.73 Å) [CuO₆ octahedron, uneven bonds, angles 78 to 102°; 1 more O at 3.11 Å]", "Zn": "4 O (2 at 1.85 and 2 at 2.56 Å, the nearest two 180° apart) [ZnO₄, flat, with angles of 76, 104 and 180°; 2 more O at 2.83 Å]", "P1 and P2": "4 O at 1.49 to 1.61 Å", "O1": "1 P at 1.51 Å and 2 Cu at 1.94 and 2.26 Å", "O2": "1 P at 1.55 Å and 2 Cu at 1.98 and 2.00 Å", "O3": "1 P at 1.52 Å, 1 Cu at 1.98 Å (P–O–Cu 127°) and 1 Zn at 2.56 Å", "O4": "2 P at 1.60 and 1.61 Å (136° apart)", "O5 and O6": "1 P at 1.49 to 1.52 Å and 1 Cu at 1.92 to 1.95 Å (P–O–Cu 123 to 137°)", "O7": "1 P at 1.55 Å, 1 Zn at 1.85 Å (P–O–Zn 123°) and 2 Cu at 2.52 and 2.73 Å"}, "shortest_distances_of_other_pairs_Å": {"Cu–P": 3.05, "Cu–Cu": 3.1, "Cu–Zn": 3.54}, "lowest_mixture_of_other_formulas": [{"formula": "Cu2P2O7", "space_group": "C2/c", "share_of_atoms": 0.5, "formation_energy_eV_per_atom": -1.811, "structure_is_from": "the Materials Project"}, {"formula": "CuZnP2O7", "space_group": "P-1", "share_of_atoms": 0.5, "formation_energy_eV_per_atom": -2.001, "structure_is_from": "the Materials Project"}], "energy_above_that_mixture_meV_per_atom": 52}, "structure": {"cell": {"a": 7.083, "b": 7.808, "c": 9.255, "beta": 107.1}, "sites": [["Cu", "2a", 0, 0, 0], ["Cu", "4e", 0.1724, 0.1339, 0.5035], ["Zn", "2b", 0.5, 0, 0], ["P", "4e", 0.1157, 0.7147, 0.8016], ["P", "4e", 0.4276, 0.0395, 0.3007], ["O", "4e", 0.0088, 0.5955, 0.8786], ["O", "4e", 0.0259, 0.7108, 0.6275], ["O", "4e", 0.1494, 0.6088, 0.374], ["O", "4e", 0.3335, 0.6408, 0.8272], ["O", "4e", 0.3455, 0.1795, 0.3789], ["O", "4e", 0.3541, 0.5126, 0.1453], ["O", "4e", 0.357, 0.0713, 0.1276]], "relaxed_in": "r²SCAN", "before_relaxation": {"source": "a calculated one from the Materials Project", "space_group": "P2_1/c", "cell": {"a": 7.155, "b": 7.936, "c": 9.351, "beta": 106.98}, "sites": [["Cu", "2a", 0, 0, 0], ["Cu", "4e", 0.173, 0.1349, 0.502], ["Zn", "2b", 0.5, 0, 0], ["P", "4e", 0.115, 0.712, 0.8019], ["P", "4e", 0.4275, 0.0422, 0.3016], ["O", "4e", 0.0063, 0.5944, 0.8778], ["O", "4e", 0.0255, 0.7105, 0.628], ["O", "4e", 0.1531, 0.6134, 0.3746], ["O", "4e", 0.3299, 0.6353, 0.8261], ["O", "4e", 0.3462, 0.183, 0.3782], ["O", "4e", 0.3555, 0.5127, 0.1429], ["O", "4e", 0.361, 0.0738, 0.1293]]}}, "notes_on_the_results": {"notes": ["Through its 6 O, Cu1 shares edges with 2 Cu and 2 Zn, and corners with 6 P. Through its 6 O, Cu2 shares edges with 2 Cu, and corners with 1 Zn and 6 P. Through its 4 O, Zn shares edges with 2 Cu, and corners with 2 Cu and 4 P. Through its 4 O, P1 shares corners with 5 Cu, 1 Zn and 1 P (P–O–P 136°). Through its 4 O, P2 shares corners with 4 Cu, 1 Zn and 1 P (P–O–P 136°).", "Without a U, the gap in r²SCAN of a compound with moments on an open d shell can be several times too narrow."]}, "run_times": {"relaxation_and_ground_state": ["The learned potential PET-MAD, first guess at the structure, which DFT may not use (44 atoms): 16 s on 4 vCPUs (AMD EPYC).", "r²SCAN single point, 27 runs: from 11 s (44 atoms, 40 k-points, light settings) to 86 s (88 atoms, 48 k-points, spin-polarised) on 16 vCPUs (AMD EPYC), summing to 15 min.", "r²SCAN relaxation (44 atoms, 40 k-points, spin-polarised, 8 steps): 55 s on 16 vCPUs (AMD EPYC).", "r²SCAN single point with band energies, 2 runs (88 atoms, 48 k-points, spin-polarised): 2.1 min (bands at 45 k-points) and 2.5 min (bands at 34 k-points) on 16 vCPUs (AMD EPYC).", "Together these used 5.4 vCPU-hours."]}}